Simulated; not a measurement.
{"formula": "K4Np3TiS8", "space_group": "R-3m", "property": "magnetic ground state among collinear orders", "method": {"name": "r²SCAN+rVV10", "program": "dft", "known_error": "On compounds of Ce, Yb and the actinides in our tests, it told rightly whether a magnet has a net moment or is an antiferromagnet in 29 of 41, and gave moments to 30 of 43 that have no magnetic order."}, "notes": ["The moments are spins alone, and a site's is that within a sphere whose radius is about 0.4 of its atom's shortest bond.", "A label such as S1 counts that element's sites, in the structure's order.", "The values with spin–orbit coupling rest on a further run, with no atom moved and the spins started along c. All the others leave it out. A small change in an actinide's spin doesn't show that the coupling matters little.", "The polarisation is averaged over about 0.1 eV.", "A partly filled 5f shell has several states in r²SCAN, and a calculation can end in one that is up to 0.1 eV per atom above the lowest, with another gap and another ranking of the magnetic orders.", "The moments on neptunium are the spins alone, without the orbital moment, which opposes the spin and is usually as large or larger. The real moments on neptunium, and their order, may be quite different, or they may vanish.", "r²SCAN+rVV10 can give a metal moments that are too large, or that the real one lacks, and can choose the wrong order."], "caution": "Some of these results are doubtful; see the notes after them.", "structure": {"cell": {"a": 8.04, "c": 21.837}, "sites": [["K", "3a", 0, 0, 0], ["K", "9e", 0.5, 0, 0], ["Np", "9d", 0.5, 0, 0.5], ["Ti", "3b", 0, 0, 0.5], ["S", "6c", 0, 0, 0.2373], ["S", "18h", 0.1571, 0.8429, 0.5669]], "relaxed_in": "r²SCAN+rVV10", "starting_structure": "a calculated one from the Alexandria database"}, "values": {"magnetic_order": "ferromagnetic", "kind_of_order_is_decided_in_this_method": false, "net_moment_μB_per_formula_unit": 13.0, "magnetisation_T": 0.37, "site_moments_μB": {"Np": 3.58, "Ti": 1.02, "S1": -0.04, "S2": -0.04}, "spin_polarisation_at_fermi_level_percent": 100, "whole_band_gap_of_the_insulating_spin_eV": 2.76, "with_spin_orbit": {"sizes_of_spin_moments_μB": {"Np": 3.41, "Ti": 1.09}, "net_spin_moment_μB_per_formula_unit": 12.62}, "without_it_on_the_same_k_points": {"sizes_of_spin_moments_μB": {"Np": 3.58, "Ti": 1.04}, "net_spin_moment_μB_per_formula_unit": 13.0}, "list_of_orders": [{"order": "spins opposed in none of the Np–Np pairs at 4.02 Å, none of the Np–Ti pairs at 4.02 Å and all of the Np–Np pairs at 7.65 Å", "energy_meV_per_magnetic_atom": -0.1}, {"order": "parallel spins", "energy_meV_per_magnetic_atom": 0}, {"order": "spins opposed in 2/3 of the Np–Np pairs at 4.02 Å, 1/3 of the Np–Ti pairs at 4.02 Å and 2/3 of the Np–Np pairs at 7.65 Å", "energy_meV_per_magnetic_atom": 2.4}, {"order": "Np opposed to Ti (spins opposed in none of the Np–Np pairs at 4.02 Å, all of the Np–Ti pairs at 4.02 Å and none of the Np–Np pairs at 7.65 Å)", "energy_meV_per_magnetic_atom": 40}]}, "ground_state": {"method": "r²SCAN+rVV10", "program": "dft", "energy_above_hull_meV_per_atom": 37}, "notes_on_the_results": {"notes": ["By their coarse meshes of k-points, the list's energies can be several meV off.", "The magnetic order is undecided, since an order that lay near or below parallel spins in rougher runs has no final run on this structure. The values are for the lowest that has one.", "This is the lowest state found from nine collinear starts. The list's distances and energies, per Np or Ti atom, are from rougher runs with fewer k-points, on the structure to which parallel spins first relaxed. With the two compared states relaxed and with the full k-points, the best other state (spins opposed in 2/3 of the Np–Np pairs at 4.02 Å, 1/3 of Np–Ti at 4.02 Å and 2/3 of Np–Np at 7.65 Å) lies 11.3 meV per Np or Ti atom higher. The list leaves out further states, from +12.5 up.", "Parallel spins gain 13.6 meV per Np or Ti atom by a distortion that changes the crystal's symmetry, to which an opposed order led. Much of that gain may come from another filling of the f orbitals, and not from the atoms' moves.", "A distortion to a lower symmetry shifts atoms by up to 0.03 Å, which is averaged out in the structure that is given. Before that averaging, Ti has 6 S (4 at 2.62 and 2 at 2.66 Å).", "Another order, which lay 0.1 meV per Np or Ti atom below parallel spins in the rougher runs, has no final run on this state's structure. So their lead may be smaller.", "It is a half-metal, with its gap in the minority spin. r²SCAN puts the filled 5f levels of neptunium too high and the empty ones too low, which can close a gap, and then makes its magnetic order and spin polarisation unreliable.", "The ground state's bands, in r²SCAN+rVV10, touch or overlap only slightly, and that functional can close a real gap."]}}